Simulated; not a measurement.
{"formula": "CoNi5", "space_group": "C2/m", "property": "relaxed structure and formation energy", "method": {"name": "r²SCAN", "program": "dft", "known_error": "On magnetic metals in our tests, it missed measured formation enthalpies by 0.08 eV per atom and volumes by 2% on average. Its competing phases and elements may have used one too. Put on one zero, their energies agreed within 0.13 meV per atom in nine of ten, but about one magnetic run in fifty ended in another state."}, "notes": ["A learned potential took the relaxation's first steps, and DFT finished it. No distortion of lower symmetry was looked for, except any that an order of spins or orbitals brings, so the crystal may be unstable against one.", "The hull is built from a list of measured and predicted phases of these elements, in the same method. Most of those were relaxed by a learned potential and then loosely by DFT, which in a few left the potential's cell as it was.", "In our tests the cohesive energies of 22 transition metals missed by 0.4 eV per atom on average, and a compound carries its elements' errors in proportion.", "The states at the Fermi level are averaged over about 0.1 eV.", "A label such as Ni1 counts that element's sites, in the structure's order.", "The formation energy is relative to ferromagnetic fcc Co (lower in r²SCAN than its usual form) and ferromagnetic fcc Ni.", "r²SCAN puts the magnetic metals Cr, Fe and Co too low in energy beside many of their compounds, so one that has been made can seem unstable, most of all where that element is among its competing phases. In our tests, the formation energies of CoSb, Co₂P, Zr₂Co, HfCo₂, FeGe, FeSi and Cr₃Si lay about 0.1 to 0.2 eV per atom above measured ones, but those of Pt's alloys with Cr or Fe (CrPt₃, FePt, FePt₃ and Fe₃Pt) lay about as far below.", "r²SCAN can give a metal moments that are too large, or that the real one lacks, and can choose the wrong order."], "caution": "Some of these results are doubtful; see the notes after them.", "structure": {"cell": {"a": 10.784, "b": 2.454, "c": 4.908, "beta": 103.1}, "sites": [["Co", "2a", 0, 0, 0], ["Ni", "2c", 0, 0, 0.5], ["Ni", "4i", 0.3332, 0, 0.1663], ["Ni", "4i", 0.3346, 0, 0.6666]], "relaxed_in": "r²SCAN", "before_relaxation": {"source": "a calculated one from the Alexandria database", "space_group": "C2/m", "cell": {"a": 10.862, "b": 2.481, "c": 4.972, "beta": 103.22}, "sites": [["Co", "2a", 0, 0, 0], ["Ni", "2c", 0, 0, 0.5], ["Ni", "4i", 0.3341, 0, 0.1665], ["Ni", "4i", 0.3348, 0, 0.6679]]}}, "values": {"formation_energy_eV_per_atom": -0.001, "energy_above_hull_meV_per_atom": 9, "cohesive_energy_eV_per_atom": 4.67, "band_gap_eV": 0.0, "states_at_fermi_level_per_eV_per_atom": 0.98, "unenhanced_sommerfeld_coefficient_mJ_per_K2_per_mol_of_atoms": 2.31, "density_g_per_cm3": 9.25, "volume_Å3_per_atom": 10.54, "magnetic_order": "ferromagnetic", "kind_of_order_is_decided_in_this_method": true, "net_moment_μB_per_formula_unit": 5.48, "dimensions_of_bonding": 3, "is_polar": false, "nearest_neighbours_Å": {"Co–Co": 2.45, "Ni–Ni": 2.45}, "neighbours": {"Co": "2 Co at 2.45 Å and 10 Ni (2 at 2.45 and 8 at 2.46 Å) [cuboctahedron]", "Ni1": "10 Ni (6 at 2.45 and 4 at 2.47 Å) and 2 Co at 2.45 Å [cuboctahedron]", "Ni2": "10 Ni (3 at 2.45, 3 at 2.46 and 4 at 2.47 Å) and 2 Co at 2.46 Å [cuboctahedron]", "Ni3": "10 Ni at 2.45 to 2.48 Å and 2 Co at 2.46 Å [cuboctahedron]"}, "lowest_mixture_of_other_formulas": [{"formula": "CoNi8", "space_group": "I4/mmm", "share_of_atoms": 0.857, "formation_energy_eV_per_atom": -0.007, "structure_is_from": "Alexandria"}, {"formula": "CoNi", "space_group": "Pmma", "share_of_atoms": 0.143, "formation_energy_eV_per_atom": -0.024, "structure_is_from": "our own calculations"}], "energy_above_that_mixture_meV_per_atom": 9}, "notes_on_the_results": {"notes": ["Another structure of this formula, one from Alexandria in space group P4/mmm, lies 2 meV per atom below the crystal, which counts as a tie, and has nearly the same volume."]}, "run_times": {"relaxation_and_ground_state": ["The learned potential PET-OMat, first guess at the structure, which DFT may not use (6 atoms): 7 s on 4 vCPUs (AMD EPYC).", "r²SCAN single point, 4 runs (6 atoms): from 13 s (162 k-points, spin-polarised) to 20 s (756 k-points, spin-polarised, light settings) on 4 vCPUs (AMD EPYC), summing to 64 s.", "r²SCAN single point, 8 runs (spin-polarised): from 8 s (6 atoms, 864 k-points, light settings) to 39 s (12 atoms, 432 k-points, light settings) on 16 vCPUs (AMD EPYC), summing to 3.5 min.", "r²SCAN relaxation, 5 runs (spin-polarised): from 18 s (6 atoms, 648 k-points, 5 steps) to 34 s (12 atoms, 300 k-points, 6 steps) on 16 vCPUs (AMD EPYC), summing to 2.3 min.", "r²SCAN single point, 4 runs (6 atoms, 756 k-points, spin-polarised, light settings): 77 s to 1.9 min each on 4 vCPUs (AMD EPYC), summing to 6.0 min.", "r²SCAN single point, 13 runs (spin-polarised, light settings): from 43 s to 13 min (both of those: 12 atoms, 378 k-points) on 16 vCPUs (AMD EPYC), summing to 57 min.", "r²SCAN single point, with its SCF unconverged (6 atoms, 756 k-points, spin-polarised, light settings): 2.5 min on 4 vCPUs (AMD EPYC).", "r²SCAN single point with band energies, 2 runs (6 atoms, 1,440 k-points, spin-polarised): 20 s (bands at 441 k-points) and 22 s (bands at 440 k-points) on 16 vCPUs (AMD EPYC).", "Together these used 18 vCPU-hours."]}}